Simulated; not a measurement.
{"formula": "CaHf2WO8", "space_group": "Cmmm", "property": "Bader charges", "method": {"name": "r²SCAN, with Bader's analysis of the density", "program": "our DFT code", "known_error": "In our tests on over 100 crystals, our DFT code's and VASP's mean charges of an element differed by 0.01 e in the median, and by about 0.3 e at most, in perchlorates, where our DFT code's match a calculation with all the electrons."}, "notes": ["Sites are numbered by element in the order of the structure's list, and are given only where an element's atoms differ by 0.05 e or more.", "A Bader charge is not an oxidation state: in a salt it's usually smaller, and in an alloy it also counts how the atoms share the space.", "Our own script averages the atoms' charges, and gives any maximum of the density on a bond between two like atoms of a non-metal or metalloid to those atoms.", "The values leave out spin–orbit coupling.", "The remaining notes are on the crystal's structure and ground state.", "The gap in r²SCAN is typically 20 to 30% too narrow, by our tests."], "values": {"mean_charges_e": {"Ca": 1.61, "Hf": 2.73, "W": 3.2, "O": -1.28}, "charges_of_unlike_sites_e": {"O1": -1.35, "O2": -1.29, "O3": -1.25}, "mean_basin_volumes_Å3": {"Ca": 11.1, "Hf": 10.3, "W": 8.6, "O": 13.9}}, "structure": {"cell": {"a": 6.773, "b": 6.878, "c": 6.507}, "sites": [["Ca", "2a", 0, 0, 0], ["Hf", "4l", 0, 0.5, 0.2454], ["W", "2d", 0, 0, 0.5], ["O", "4i", 0, 0.3197, 0], ["O", "4j", 0, 0.2875, 0.5], ["O", "8o", 0.1965, 0, 0.2913]], "relaxed_in": "r²SCAN", "starting_structure": "a calculated one from the Alexandria database"}, "ground_state": {"method": "r²SCAN", "program": "our DFT code", "energy_above_hull_meV_per_atom": 117, "magnetic_order": "none"}, "run_times": {"this_property": ["Our DFT code, r²SCAN single point with Bader charges (12 atoms, 256 k-points): 26 s on 4 vCPUs (AMD EPYC)."]}}